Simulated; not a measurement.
{"formula": "COSCl2", "space_group": "P2_1/c", "property": "effective masses", "method": {"name": "r²SCAN+rVV10 without spin–orbit coupling or phonons, as the bare bands' conductivity masses, averaged over each edge's carriers at 300 K", "program": "The DFT code and BoltzTraP2 26.3.1"}, "notes": ["A carrier's mass is the harmonic mean over directions.", "The distance to the next band is the least at one k-point, among the states within 0.1 eV of the edge.", "Coordinates of k are in the reciprocal axes of the conventional cell.", "The remaining notes are on the crystal's structure and ground state.", "In a crystal of molecules, the gap in r²SCAN+rVV10 was typically 35 to 45% narrower than by G₀W₀ in our tests."], "caution": "Some of these results are doubtful; see the notes after them.", "values": {"electron_mass_mₑ": 2.1, "electron_masses_by_direction_mₑ": {"at 18° from [101]": 1.1, "along b": 2.9, "at 8° from [10−1]": 5.1}, "electron_density_of_states_mass_mₑ": 2.3, "effective_density_of_conduction_states_at_300_K_per_cm3": 9e+19, "conduction_bottom_at": "zone-boundary point k = (0.5, 0, 0)", "distance_to_the_next_conduction_band_eV": 0.06, "hole_mass_mₑ": 11, "hole_masses_by_direction_mₑ": {"at 3° from [101]": 6.8, "at 8° from [10−1]": 11, "along b": 38}, "hole_density_of_states_mass_mₑ": 15, "effective_density_of_valence_states_at_300_K_per_cm3": 1.5e+21, "valence_top_at": "near k = (0.1, 0.06, −0.48)", "distance_to_the_next_valence_band_eV": 0.0}, "structure": {"cell": {"a": 5.801, "b": 10.454, "c": 6.914, "beta": 97.01}, "sites": [["C", "4e", 0.0326, 0.1624, 0.2446], ["O", "4e", 0.0662, 0.2259, 0.7418], ["S", "4e", 0.2037, 0.57, 0.3505], ["Cl", "4e", 0.2379, 0.0489, 0.358], ["Cl", "4e", 0.4179, 0.7036, 0.4831]], "relaxed_in": "r²SCAN+rVV10", "starting_structure": "a measured one from the Crystallography Open Database"}, "ground_state": {"method": "r²SCAN+rVV10", "program": "dft", "energy_above_hull_meV_per_atom": 98, "magnetic_order": "none"}, "notes_on_the_results": {"notes": ["The remaining notes are on the crystal's structure and ground state.", "Its volume ends 6% smaller than in the measured structure from which it began. The calculation leaves out thermal and zero-point expansion."], "on_the_method": {"known_error": "We have no test on crystals of molecules or on bands as narrow as its holes', whose masses depend strongly on the functional, and whose real carriers often hop as small polarons."}}, "run_times": {"this_property": ["r²SCAN+rVV10 single point with band energies, 6 runs (20 atoms, 24 k-points): from 6 s (bands at 14 k-points) to 18 s (bands at 320 k-points) on 16 vCPUs (AMD EPYC), summing to 80 s.", "r²SCAN+rVV10 single point with band energies (20 atoms, 24 k-points, bands at 1 k-point): 10 s on 4 vCPUs (AMD EPYC).", "BoltzTraP2, band interpolation and Boltzmann transport (20 atoms, 8 bands, 562 irreducible k-points): 17 s on 4 vCPUs (AMD EPYC).", "Together these used 23 vCPU-minutes."]}}